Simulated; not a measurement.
{"formula": "V2S3", "space_group": "P-1", "property": "surface energy and work function", "of": {"face": "(1 1 -1)", "termination": "3 S, with 4 V at 0.41 Å beneath it as cut"}, "method": {"name": "r²SCAN on a slab", "program": "dft", "known_error": "In our r²SCAN tests on four faces of Fe and Ni, work functions were 0.25 to 1.0 eV too low, and Fe's mean surface energy matched measurement; other magnets' are untested."}, "notes": ["The slab was started in the crystal's magnetic order, and no other was tried at the face.", "The surface stress is rough: in our test on one face of a metal, it went from 0.8 to 1.9 N/m with the mesh and the thickness.", "The moments are sizes, for each element's outermost atoms, however deep those lie. Each is within a sphere whose radius is about 0.4 of its atom's shortest bond, so a change in that bond at the face changes the value by that alone.", "The cut breaks 12.0 V–S (2.41 to 2.50 Å) and 2.4 V–V (2.98 Å) bonds per nm², for the two new faces together.", "The slab is bare and stoichiometric. A learned potential (PET-OMat) chose its cut and starting positions, from which r²SCAN relaxed it. A reconstruction may have been missed, and no other thickness was tried.", "The remaining notes are on the crystal's structure and ground state.", "Without a U, r²SCAN can turn an insulating sulfide or selenide with moments into a metal, as r²SCAN did GaV₄S₈ in our tests, though most such metals had no gap in HSE06 either.", "r²SCAN can give a metal moments that are too large, or that the real one lacks, and can choose the wrong order.", "r²SCAN's large moments on V made several metals' volumes over 5% too large in our tests."], "caution": "The crystal's structure or ground state is in some doubt; see the notes after the results.", "structure": {"cell": {"a": 5.995, "b": 6.615, "c": 8.816, "alpha": 99.78, "beta": 90.2, "gamma": 90.03}, "sites": [["V", "2i", 0.2323, 0.1001, 0.0758], ["V", "2i", 0.2357, 0.7471, 0.7454], ["V", "2i", 0.243, 0.4126, 0.4284], ["V", "2i", 0.2609, 0.7556, 0.2484], ["S", "2i", 0.0751, 0.0828, 0.8286], ["S", "2i", 0.0854, 0.4253, 0.1718], ["S", "2i", 0.0875, 0.7512, 0.4972], ["S", "2i", 0.4106, 0.7667, 0.9971], ["S", "2i", 0.4183, 0.0933, 0.3239], ["S", "2i", 0.4216, 0.4228, 0.668]], "relaxed_in": "r²SCAN", "starting_structure": "a calculated one from the Open Quantum Materials Database", "slab": {"atoms": 120, "thickness_A": 12.4, "surface_cell": {"a": 10.08, "b": 16.86, "gamma": 78.6}}}, "values": {"surface_energy_J_per_m2": 0.63, "work_function_eV": 5.17, "tensile_surface_stress_averaged_over_directions_N_per_m": 0.8, "outer_atoms_move_out_from_slab_middle_A": {"S": 0.04}, "moment_within_spheres_of_topmost_atoms_μB": {"V": {"least": 0.84, "greatest": 1.31}}, "their_moment_within_spheres_in_the_crystal_μB": {"V": 1.56}}, "ground_state": {"method": "r²SCAN", "program": "dft", "energy_above_hull_meV_per_atom": 18, "magnetic_order": "antiferromagnetic", "kind_of_order_is_decided_in_this_method": false}, "notes_on_the_results": {"notes": ["Another cut of this face gives 0.62 J/m².", "The remaining notes are on the crystal's structure and ground state.", "The crystal's relaxation began in space group R-3 with 10 atoms in the primitive cell, and didn't keep that symmetry.", "The magnetic order is undecided, since the states that were compared may fill their orbitals differently.", "Against the structure on which the magnetic orders were first compared, the lowest one's relaxation strains the crystal by up to 3.4% and shifts atoms by up to 0.17 Å."]}, "run_times": {"this_property": ["The learned potential PET-OMat, first guess at the structure, which DFT may not use (40 atoms): 13 s on 4 vCPUs (Intel Xeon).", "The learned potential PET-OMat, screening and relaxations of candidate slabs, 4 runs: from 2.0 min (at most 96 atoms, 1 face) to 8.3 min (at most 159 atoms, 8 faces) on 16 vCPUs (AMD EPYC), summing to 17 min.", "r²SCAN relaxation in a fixed cell, 5 runs (spin-polarised, cell with vacuum): from 4.0 min (80 atoms, 20 k-points, 7 steps) to 10 min (80 atoms, 20 k-points, 12 steps) on 16 vCPUs (AMD EPYC), summing to 35 min.", "r²SCAN single point, 8 runs (spin-polarised): from 3.8 min (80 atoms, 35 k-points, cell with vacuum) to 8.0 min (120 atoms, 24 k-points, cell with vacuum) on 16 vCPUs (AMD EPYC), summing to 44 min.", "Together these used 25 vCPU-hours.", "These runs were for 5 cuts of its faces together."]}}